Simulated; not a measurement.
{"what": "the Si 2p and O 1s XPS lines at a defect", "defect": "a vacancy of O", "place": "1.3 Å into the amorphous Si₄O₅N₂ from interface 2, Si(001) under Si₄O₅N₂", "stack": "Si₄O₅N₂ on Si(001)", "series": ["XPS lines: the O vacancy in a stack of Si₄O₅N₂ on Si(001), by its depth at interface 2, Si(001) under Si₄O₅N₂"], "model": "The clean cell has 236 atoms and is 11.5 × 11.5 Å in the plane. It repeats 18 Å of Si and 11 Å of amorphous Si₄O₅N₂, with no vacuum. In the plane the Si has r²SCAN's lattice constant (a = 5.444 Å). The film is one small, fully bonded network of about 2.4 g/cm³, which stands in for the glass. The channel's atoms with one, two and three bonds to O or N number 4, 4 and 1 at interface 1, and 4, 5 and 3 at interface 2. The cell is one of 48 networks that were annealed by switching bonds under a model of springs, with six H atoms on chosen sorts of site. The learned potential PET-MAD relaxed the lowest, and r²SCAN chose among eight for a low energy, a clean gap, a small field in the channel and a usual density. The cell was aged until 47 anneals and pushes with PET-MAD proposed nothing that r²SCAN put 0.01 eV lower. r²SCAN then relaxed its atoms and its period. A real interface has many local structures, and this is only one.", "method": "XPS binding energies by ΔSCF in VASP 6.6.1, with plane waves to 420 eV and PAW potentials, in the screened hybrid HSE06, the meta-GGA r²SCAN and the GGA PBEsol, each self-consistent. A binding energy is the total energy with one core electron taken from one atom, less the ground state's, with the atoms held. The valence electrons relax about the hole. The hole is spherical and has no spin, and the other core electrons are frozen, so there are no multiplets, spin–orbit splittings, satellites or widths. The structures were relaxed beforehand in our DFT code's HSE06. The runs have the one k-point (¼, ¼, ¼). The electron leaves the cell, and the hole's periodic images are removed by this study's own solution of Komsa and Pasquarello's model, with the layers' calculated optical permittivities. That leaves a lone hole at its nearest interface, with the thick layer on each side going on for ever, and with any layer of under 8.5 Å between them as it is. No layer has free carriers. The defect has the lowest form that a search found near its site, from starts that were built by rule or proposed by learned potentials. It's named as it was built, and its bonds show what it became. Only a few of the added and near atoms have a hole. Most near ones were picked for a bond to an added atom or for the largest change of their potential in our DFT code, so they aren't typical. Each charge has the spin that a search for lower electronic states found in our DFT code, and keeps it with the hole. Of the charges that stayed at the defect, those given are up to three that HSE06 has lowest as the Fermi level crosses the gap of Si, with the one at its top, and the neutral one of a bare O vacancy. None under −4 was tried, and those over +4 only for some impurities and added protons. The defect's own images are removed by that model too, with static permittivities, and its cell is lined up with the clean stack at the far atoms. The PAW files are H, N, O and Si_GW. VASP's warning from BRMIX comes once, as a charged cell's run starts from neutral atoms' densities, and is harmless there. Where mixing didn't settle, a run went on by direct minimisation, and any error from FEXCP is that first try's.", "known_errors": "Against measurements, this study's HSE06 values (r²SCAN's at metals) were off on average by 0.32 eV (28.4%) in 55 shifts of atoms at interfaces or defects (with the right sign in 50 of the 51 of 0.3 eV or more), 0.33 eV (12.1%) in 16 shifts between layers (with the right sign in 16 of the 16 of 0.3 eV or more) and 0.42 eV (42% of a typical shift of 1 eV) in 38 lines counted from another element's or from a metal's Fermi level. Our marks are 25% with nine right signs in ten for each of the first two groups, and 0.5 eV for the third. By those, the first misses. Without GeO₂'s values, whose miss led us to change Ge's PAW file, the first group was 0.29 eV (26.6%) off, and the first misses. 49 more measured values have no calculated one. A measured peak's assignment to a bonding is itself often inferred, and some were measured on another shell, as Ga's and Ge's 3d. Of the shifts in the first two groups, Si's 36 were 0.20 eV (10.8%) off; O's 12 were 0.50 eV (32.1%) off. As a test of the frozen core, HSE06's shifts between gas molecules were set against all-electron ΔSCF in PySCF: Si 2p was, on average over 5 shifts, 0.26 eV (12%) too large; O 1s was, on average over 15 shifts, 0.02 eV (1%) off. In r²SCAN, a cell of twice the area moved six shifts in three clean stacks by up to 0.04 eV (4% of a shift of 1 eV), and a 4 × 4 mesh of k-points by up to 0.01. A shift between two layers includes this model's interface dipole. Its error can only be judged from the band offsets, which have the functional's own error too. Over this study's defects the size checks average 0.02, 0.03 and 0.07 eV at charges 0, ±1 and ±2 (about 9, 3 and 6% of the initial-state changes), though far-reaching forms have none. At ±3 and ±4, where few have one, the correction for the defect's images averages 0.4 eV (25%). No higher charge has one, so those are the least sure. ", "conventions": "A shift is positive where the binding energy is higher, and counts from a layer's mean line in the clean stack: Si 2p from that of the Si and O 1s from that of the amorphous Si₄O₅N₂. A mean line is that of the layer's regular inner atoms, with their mean initial state and the mean screening of up to three of them. A shift's initial-state part is that of the core's Kohn–Sham level in the ground state, and its final-state part is the rest, which comes from how the hole is screened. Each binding energy is calculated as a difference from the same line in a gas, and put on an absolute scale by the measured Si 2p at 107.3 eV in SiH₄ (as given in Ozaki, arXiv:1607.05544, 2016) and O 1s at 539.9 eV in H₂O (as given in Huang, J. Chem. Theory Comput., 20, 7990, 2024). A shift uses no measured value. The valence edge of Si is its bulk's, at the layer's middle in the clean stack, in each functional's own bands, and a crystal's includes spin–orbit coupling. Its distance from this cell's last filled level is our DFT code's, with r²SCAN's for PBEsol. A measurement from the Fermi level is higher by that level's height over the edge. An IAO charge is an atom's charge in our DFT code's intrinsic atomic orbitals, in HSE06, without the hole. Atoms keep their numbers in the clean stack. A depth counts from the plane that divides two layers, which an interface's own atoms can lie on either side of. Both interfaces are Si(001) under Si₄O₅N₂. Added atoms follow the last. A change is an atom's binding energy with the defect, less its own in the clean stack. Places in Å count from the defect's centre, with z across the layers. A size check is what a cell of twice the area, relaxed again, would add to a line's initial-state part, going by the potential at that atom in our DFT code's HSE06. The values don't include it.", "mean_lines_of_the_clean_stack": [{"line": "Si 2p", "layer": "Si", "inner_atoms": 81, "of_which_a_hole_counts_in_the_mean": 1, "shift_eV": "the zero", "Si 2p binding energy from the valence edge of Si, eV": {"HSE06": 99.16, "r²SCAN": 99.3, "PBEsol": 99.62}, "standard_deviation_of_their_initial_state_shifts_in_PBEsol_eV": 0.12, "slope_of_the_layer's_initial_state_shifts_along_z_in_PBEsol_eV_per_nm": 0.03, "part of the line that is screening by the other layers, in the continuum model, eV": 0.02}, {"line": "Si 2p", "layer": "amorphous Si₄O₅N₂", "inner_atoms": 14, "of_which_a_hole_counts_in_the_mean": 3, "shift_eV": {"HSE06": 3.64, "r²SCAN": 3.76, "PBEsol": 3.39}, "Si 2p binding energy from the valence edge of Si, eV": {"HSE06": 102.8, "r²SCAN": 103.06, "PBEsol": 103.01}, "standard_deviation_of_their_initial_state_shifts_in_PBEsol_eV": 0.24, "slope_of_the_layer's_initial_state_shifts_along_z_in_PBEsol_eV_per_nm": -0.26, "part of the line that is screening by the other layers, in the continuum model, eV": -0.2}, {"line": "O 1s", "layer": "amorphous Si₄O₅N₂", "inner_atoms": 17, "of_which_a_hole_counts_in_the_mean": 3, "shift_eV": "the zero", "O 1s binding energy from the valence edge of Si, eV": {"HSE06": 532.01, "r²SCAN": 532.35, "PBEsol": 532.5}, "standard_deviation_of_their_initial_state_shifts_in_PBEsol_eV": 0.14, "slope_of_the_layer's_initial_state_shifts_along_z_in_PBEsol_eV_per_nm": -0.26, "part of the line that is screening by the other layers, in the continuum model, eV": -0.19}], "the_same_atoms_in_the_clean_stack": [{"atom": "Si158", "place": "2.8 Å into the amorphous Si₄O₅N₂ from interface 2", "bonds_angstrom": {"O234": 1.629, "N141": 1.707, "N127": 1.735, "N124": 1.737}, "iao_charge": 1.56, "Si 2p shift, eV": {"HSE06": 2.71, "r²SCAN": 2.8, "PBEsol": 2.49}, "parts_of_PBEsol's_shift_eV": {"initial_state": 0.89, "final_state": 1.6}}, {"atom": "Si162", "place": "0.9 Å into the amorphous Si₄O₅N₂ from interface 2", "bonds_angstrom": {"O221": 1.622, "O234": 1.64, "N123": 1.718, "Si8": 2.321}, "iao_charge": 1.29, "Si 2p shift, eV": {"HSE06": 1.91, "r²SCAN": 1.99, "PBEsol": 1.73}, "parts_of_PBEsol's_shift_eV": {"initial_state": 0.56, "final_state": 1.17}}, {"atom": "O221", "place": "1.4 Å into the amorphous Si₄O₅N₂ from interface 2", "bonds_angstrom": {"Si162": 1.622, "Si153": 1.632}, "bond_angles_degrees": [142], "iao_charge": -0.9, "O 1s shift, eV": {"HSE06": -0.75, "r²SCAN": -0.74, "PBEsol": -0.73}, "parts_of_PBEsol's_shift_eV": {"initial_state": -0.33, "final_state": -0.4}}], "with_the_defect": [{"charge": "0", "net_spin_moment_mu_B": 0, "Fermi levels at which our DFT code's HSE06 has it lowest of the charges that stayed at the defect, in eV over the valence edge of Si where that layer comes nearest, in a gap of 1.13 eV": [0.0, 1.13], "place": "1.3 Å into the amorphous Si₄O₅N₂ from interface 2", "new_bonds_angstrom": {"Si158–Si162": 2.37}, "atoms_with_a_hole": [{"atom": "Si158", "which": "1.5 Å from the defect's centre", "place": "2.7 Å into the amorphous Si₄O₅N₂ from interface 2", "bonds_angstrom": {"N141": 1.726, "N124": 1.748, "N127": 1.761, "Si162": 2.375}, "iao_charge": 1.11, "Si 2p shift, eV": {"HSE06": 1.89, "r²SCAN": 1.94, "PBEsol": 1.72}, "parts_of_PBEsol's_shift_eV": {"initial_state": 0.62, "final_state": 1.1}, "change_eV": {"HSE06": -0.82, "r²SCAN": -0.86, "PBEsol": -0.77}, "parts_of_PBEsol's_change_eV": {"initial_state": -0.28, "final_state": -0.49}, "size_check_eV": 0.0}, {"atom": "Si162", "which": "1.4 Å from the defect's centre", "place": "1.1 Å into the amorphous Si₄O₅N₂ from interface 2", "bonds_angstrom": {"O221": 1.644, "N123": 1.74, "Si8": 2.373, "Si158": 2.375}, "iao_charge": 0.8, "Si 2p shift, eV": {"HSE06": 1.32, "r²SCAN": 1.36, "PBEsol": 1.19}, "parts_of_PBEsol's_shift_eV": {"initial_state": 0.35, "final_state": 0.84}, "change_eV": {"HSE06": -0.6, "r²SCAN": -0.63, "PBEsol": -0.54}, "parts_of_PBEsol's_change_eV": {"initial_state": -0.21, "final_state": -0.33}, "size_check_eV": 0.0}, {"atom": "O221", "which": "2.6 Å from the defect's centre", "place": "1.4 Å into the amorphous Si₄O₅N₂ from interface 2", "bonds_angstrom": {"Si153": 1.632, "Si162": 1.644}, "bond_angles_degrees": [139], "iao_charge": -0.9, "O 1s shift, eV": {"HSE06": -1.03, "r²SCAN": -1.02, "PBEsol": -0.98}, "parts_of_PBEsol's_shift_eV": {"initial_state": -0.41, "final_state": -0.57}, "change_eV": {"HSE06": -0.28, "r²SCAN": -0.28, "PBEsol": -0.25}, "parts_of_PBEsol's_change_eV": {"initial_state": -0.08, "final_state": -0.17}, "size_check_eV": 0.0}], "near_atoms_angstrom": {"Si162": [0.14, -1.35, 0.22], "Si158": [-0.37, 0.3, -1.41], "N127": [-0.16, 2.05, -1.39], "O221": [-1.14, -2.33, -0.13], "N123": [1.43, -2.14, -0.64], "N141": [-2.07, 0.19, -1.68], "N124": [0.38, -0.66, -2.65], "Si8": [1.42, -1.33, 2.21], "Si184": [-3.01, 0.68, -0.35], "N137": [-2.35, 2.11, 0.37], "O226": [1.8, 2.6, 0.32], "O232": [-3.07, -0.5, 0.72], "Si174": [1.46, 2.58, -1.26], "Si151": [0.95, -2.31, -2.26], "O229": [2.35, 1.49, -2.08], "Si177": [-1.52, 3.02, -0.86], "Si172": [3.02, -1.86, -0.14]}, "PBEsol's initial-state changes of the near atoms' lines, with no hole, eV": {"Si162 2p": -0.21, "Si158 2p": -0.28, "N127 1s": 0.11, "O221 1s": -0.08, "N123 1s": 0.04, "N141 1s": 0.03, "N124 1s": -0.09, "Si8 2p": 0.12, "Si184 2p": -0.02, "N137 1s": 0.03, "O226 1s": 0.02, "O232 1s": 0.03, "Si174 2p": 0.01, "Si151 2p": -0.1, "O229 1s": 0.0, "Si177 2p": 0.04, "Si172 2p": -0.01}}], "agreement_of_the_functionals_on_the_changes": {"margin": 0.1, "all methods": {"on_each_atom's_sign": {"agree": 3, "disagree": 0}, "on_each_pair's_order": {"agree": 3, "disagree": 0}}, "r²SCAN against HSE06": {"on_each_atom's_sign": {"agree": 3, "disagree": 0}, "on_each_pair's_order": {"agree": 3, "disagree": 0}, "mean_difference": -0.0233, "mean_absolute_difference_as_percent_of_the_mean_size": 4.1, "mean_absolute_difference_in_changes_between_atoms_as_percent_of_their_mean_size": 7.4}, "PBEsol against HSE06": {"on_each_atom's_sign": {"agree": 3, "disagree": 0}, "on_each_pair's_order": {"agree": 3, "disagree": 0}, "mean_difference": 0.0467, "mean_absolute_difference_as_percent_of_the_mean_size": 8.2, "mean_absolute_difference_in_changes_between_atoms_as_percent_of_their_mean_size": 5.6}}, "median minutes for one hole on 32 CPUs, with each functional starting from the last one's orbitals": {"PBEsol": 2.8, "r²SCAN": 3.6, "HSE06": 15.7}, "run_times": ["single points of the ground state in VASP, in PBEsol, then r²SCAN, then HSE06, 2 runs (235 to 236 atoms): 1,550 to 1,782 s each on 32 vCPUs (AMD EPYC).", "single points with a core hole in VASP, in PBEsol, then r²SCAN, then HSE06, 13 runs (235 to 236 atoms): 923 to 2,432 s each on 32 vCPUs (AMD EPYC, Intel Xeon)."]}